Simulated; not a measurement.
{"formula": "Sc6Rh5Si", "space_group": "Cmmm", "property": "Bader charges", "method": {"name": "r²SCAN, with Bader's analysis of the density", "program": "our DFT code", "known_error": "In our tests on over 100 crystals, our DFT code's and VASP's mean charges of an element differed by 0.01 e in the median, and by about 0.3 e at most, in perchlorates, where our DFT code's match a calculation with all the electrons."}, "notes": ["A Bader charge is not an oxidation state: in a salt it's usually smaller, and in an alloy it also counts how the atoms share the space.", "Our own script averages the atoms' charges, and gives any maximum of the density on a bond between two like atoms of a non-metal or metalloid to those atoms.", "Electrons between the atoms, as in an electride, count as an atom's unless the density has a maximum there."], "structure": {"cell": {"a": 4.536, "b": 13.67, "c": 6.5}, "sites": [["Sc", "4k", 0, 0, 0.2453], ["Sc", "8n", 0, 0.3318, 0.2486], ["Rh", "2b", 0.5, 0, 0], ["Rh", "4i", 0, 0.167, 0], ["Rh", "4j", 0, 0.1654, 0.5], ["Si", "2c", 0.5, 0, 0.5]], "relaxed_in": "r²SCAN", "starting_structure": "a calculated one from the Alexandria database"}, "values": {"mean_charges_e": {"Sc": 1.57, "Rh": -1.6, "Si": -1.38}, "mean_basin_volumes_Å3": {"Sc": 10.2, "Rh": 23.4, "Si": 22.9}}, "ground_state": {"method": "r²SCAN", "program": "our DFT code", "energy_above_hull_meV_per_atom": 82, "magnetic_order": "none"}, "run_times": {"this_property": ["Our DFT code, r²SCAN single point with Bader charges (12 atoms, 432 k-points): 73 s on 4 vCPUs (Intel Xeon)."]}}